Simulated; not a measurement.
{"formula": "TiFePd4", "space_group": "Cmmm", "property": "electric field gradients and quadrupole couplings", "method": {"name": "r²SCAN", "program": "our DFT code", "known_error": "In our tests on 74 crystals, none a known magnet or with a U, 83 quadrupole couplings lay typically 10% from the measured ones, but small ones can be far off, and in four salts with nearly degenerate d orbitals Fe's Mössbauer splittings were mostly 1.6 to 3 times too large."}, "notes": ["The gradients are for atoms at rest. Vzz is the tensor's principal value of largest size. A coupling is the size of eQVzz/h, for the isotope's tabulated quadrupole moment Q (Stone, IAEA, INDC(NDS)-0833, 2021). A site's number counts its element's sites in the structure's order.", "The gradients are those of the magnetic state, whose order, uneven filling of the orbitals or slight distortion can give a site a gradient or an asymmetry that the structure's symmetry forbids. Where it makes a site's atoms differ, the largest is given. An NQR line leaves out the hyperfine field of that order, which would split it.", "The remaining notes are on the crystal's structure and ground state.", "r²SCAN puts the magnetic metals Cr, Fe and Co too low in energy beside many of their compounds, so one that has been made can seem unstable, most of all where that element is among its competing phases.", "r²SCAN can give a metal moments that are too large, or that the real one lacks, and can choose the wrong order."], "caution": "Some of these results are doubtful; see the notes after them.", "structure": {"cell": {"a": 3.899, "b": 11.39, "c": 3.935}, "sites": [["Ti", "2a", 0, 0, 0], ["Fe", "2c", 0.5, 0, 0.5], ["Pd", "4i", 0, 0.3429, 0], ["Pd", "4j", 0, 0.1598, 0.5]], "relaxed_in": "r²SCAN", "starting_structure": "a calculated one from the Alexandria database"}, "values": {"sites": {"Ti": {"Vzz_1e21_V_per_m2": 0.18, "asymmetry": 0.77, "Vzz_axis": "along a", "isotope": "49Ti", "quadrupole_coupling_size_MHz": 1.07, "highest_NQR_line_MHz": 0.215}, "Fe": {"Vzz_1e21_V_per_m2": 5.68, "asymmetry": 0.08}, "Pd1": {"Vzz_1e21_V_per_m2": -5.68, "asymmetry": 0.95, "isotope": "105Pd", "quadrupole_coupling_size_MHz": 90.6, "highest_NQR_line_MHz": 24.1}, "Pd2": {"Vzz_1e21_V_per_m2": -4.19, "asymmetry": 0.86, "isotope": "105Pd", "quadrupole_coupling_size_MHz": 66.9, "highest_NQR_line_MHz": 18.1}}}, "ground_state": {"method": "r²SCAN", "program": "our DFT code", "energy_above_hull_meV_per_atom": 73, "magnetic_order": "ferromagnetic"}, "notes_on_the_results": {"notes": ["At Ti, a coarser mesh of k-points changes the gradient by 8%.", "The gradient at Pd1 and Pd2 is what is left of large parts that cancel. In our repeats of gradients over 0.3 × 10²¹ V/m² that passed our other checks, our DFT code's and VASP's sizes differed by over a quarter at 3 of 36 sites of Pd and 12 of 55 of Pt.", "At Fe, Pd1 and Pd2, a coarser mesh of k-points may change the gradient by up to a quarter, or by 0.04 × 10²¹ V/m² where it is small.", "Where the asymmetry is near 1, Vzz's sign and axis say little."]}, "run_times": {"this_property": ["Our DFT code, r²SCAN single point with electric field gradients, 2 runs (6 atoms, spin-polarised): 36 s (2,112 k-points) and 94 s (4,500 k-points) on 16 vCPUs (AMD EPYC)."]}}